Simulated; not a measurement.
{"formula": "Y6SbAs3P2", "space_group": "C2/m", "property": "relaxed structure and formation energy", "method": {"name": "r²SCAN", "program": "dft", "known_error": "On compounds other than oxides and halides in our tests, it missed measured formation enthalpies by 0.06 eV per atom and volumes by 1.6% on average. Its competing phases and elements may have used any of our builds. Put on one zero, their energies agreed within 0.13 meV per atom in nine of ten, but about one magnetic run in fifty ended in another state."}, "notes": ["A learned potential took the relaxation's first steps, and DFT finished it. No distortion of lower symmetry was looked for, except any that an order of spins or orbitals brings, so the crystal may be unstable against one.", "The values with spin–orbit coupling rest on a further run, with no atom moved. All the others leave it out.", "The hull is built from a list of measured and predicted phases of these elements, in the same method. Most of those were relaxed by a learned potential and then loosely by DFT, which in a few left the potential's cell as it was.", "In our tests the cohesive energies of 22 transition metals missed by 0.4 eV per atom on average, and a compound carries its elements' errors in proportion.", "The states at the Fermi level are averaged over about 0.1 eV.", "A label such as Y1 counts that element's sites, in the structure's order.", "Our list of phases has no other structure of this formula, so none was compared."], "structure": {"cell": {"a": 18, "b": 4.125, "c": 8.285, "beta": 103.17}, "sites": [["Y", "4i", 0.1694, 0, 0.5801], ["Y", "4i", 0.1723, 0, 0.0916], ["Y", "4i", 0.4974, 0, 0.7361], ["Sb", "2a", 0, 0, 0], ["As", "2c", 0, 0, 0.5], ["As", "4i", 0.3347, 0, 0.1683], ["P", "4i", 0.332, 0, 0.6641]], "relaxed_in": "r²SCAN", "before_relaxation": {"source": "a calculated one from the Alexandria database", "space_group": "C2/m", "cell": {"a": 18.003, "b": 4.125, "c": 8.292, "beta": 103.06}, "sites": [["Y", "4i", 0.1695, 0, 0.5796], ["Y", "4i", 0.1728, 0, 0.0929], ["Y", "4i", 0.4966, 0, 0.7352], ["Sb", "2a", 0, 0, 0], ["As", "2c", 0, 0, 0.5], ["As", "4i", 0.3354, 0, 0.1682], ["P", "4i", 0.332, 0, 0.6643]]}}, "values": {"formation_energy_eV_per_atom": -1.735, "energy_above_hull_meV_per_atom": 30, "cohesive_energy_eV_per_atom": 5.29, "band_gap_eV": 0.0, "states_at_fermi_level_per_eV_per_atom": 0.09, "unenhanced_sommerfeld_coefficient_mJ_per_K2_per_mol_of_atoms": 0.21, "density_g_per_cm3": 5.22, "volume_Å3_per_atom": 24.96, "magnetic_order": "none", "formation_energy_with_spin_orbit_eV_per_atom": -1.736, "band_gap_with_spin_orbit_eV": 0.0, "states_at_fermi_level_with_spin_orbit_per_eV_per_atom": 0.09, "dimensions_of_bonding": 3, "is_polar": false, "nearest_neighbours_Å": {"Y–As": 2.85, "Y–P": 2.85, "Y–Sb": 3.0}, "neighbours": {"Y1": "3 P (1 at 2.85 and 2 at 2.89 Å) and 3 As (2 at 2.94 and 1 at 2.97 Å) [YP₃As₃ octahedron]", "Y2": "3 As (1 at 2.85 and 2 at 2.96 Å), 2 P at 2.90 Å and 1 Sb at 3.02 Å", "Y3": "3 As (2 at 2.85 and 1 at 2.94 Å), 1 P at 2.90 Å and 2 Sb at 3.00 Å [YAs₃P, with angles of 90, 92, 93 and 176°]", "Sb": "6 Y (4 at 3.00 and 2 at 3.02 Å) [octahedron, angles 87 to 93°]", "As1": "6 Y (4 at 2.85 and 2 at 2.97 Å)", "As2": "6 Y (1 at 2.85, 3 at 2.94 and 2 at 2.96 Å)", "P": "6 Y (1 at 2.85, 2 at 2.89 and 3 at 2.90 Å)"}, "shortest_distances_of_other_pairs_Å": {"Y–Y": 3.93}, "lowest_mixture_of_other_formulas": [{"formula": "YAs", "space_group": "Fm-3m", "share_of_atoms": 0.5, "formation_energy_eV_per_atom": -1.816, "structure_is_from": "the Materials Project"}, {"formula": "YP", "space_group": "Fm-3m", "share_of_atoms": 0.333, "formation_energy_eV_per_atom": -1.872, "structure_is_from": "the Materials Project"}, {"formula": "YSb", "space_group": "Fm-3m", "share_of_atoms": 0.167, "formation_energy_eV_per_atom": -1.399, "structure_is_from": "the Materials Project"}], "energy_above_that_mixture_meV_per_atom": 30}, "notes_on_the_results": {"notes": ["Through its 3 As and 3 P, Y1 shares edges with 12 Y, and corners with 6 Y (Y–P/As–Y 176 to 180°). Through its 3 As and 2 P, Y2 shares edges with 8 Y, and corners with 9 Y (Y–P/As–Y 93 to 178°). Through its 3 As and 1 P, Y3 shares edges with 5 Y, and corners with 10 Y (Y–As/P–Y 93 to 180°). That count leaves out Sb.", "The formation energy is relative to hcp Y (ferromagnetic in r²SCAN, unlike the real metal; the moments lower that metal by about 40 meV per Y atom), rhombohedral Sb, black As (not its usual form) and black P (measured enthalpies usually start from red P or else from white P, which lies higher).", "No lower state came from starting with parallel spins.", "It has no gap, as the valence and conduction bands overlap, by at least 0.58 eV.", "With spin–orbit coupling it has no gap, as the valence and conduction bands overlap by at least 0.38 eV. Without it there is none, as they overlap by at least 0.58 eV. The two overlaps come from different k-points, so a change in them needn't all be the coupling's."]}, "run_times": {"relaxation_and_ground_state": ["The learned potential PET-MAD, first guess at the structure, which DFT may not use (12 atoms): 13 s on 4 vCPUs (AMD EPYC).", "r²SCAN single point, 2 runs (12 atoms): 15 s (36 k-points, spin-polarised) and 15 s (120 k-points, light settings) on 4 vCPUs (AMD EPYC).", "r²SCAN single point, 3 runs (12 atoms): from 6 s to 15 s (both of those: 120 k-points, spin-polarised, light settings) on 16 vCPUs (AMD EPYC), summing to 36 s.", "r²SCAN relaxation (12 atoms, 150 k-points, 4 steps): 13 s on 16 vCPUs (AMD EPYC).", "r²SCAN single point with band energies, 2 runs (12 atoms, 160 k-points): 6 s (bands at 27 k-points) and 18 s (bands at 225 k-points) on 16 vCPUs (AMD EPYC).", "r²SCAN single point with density of states (12 atoms, 80 k-points, 640-point k-mesh for the density of states): 18 s on 16 vCPUs (AMD EPYC).", "r²SCAN+SOC single point with density of states (12 atoms, 80 k-points, 640-point k-mesh for the density of states): 47 s on 16 vCPUs (AMD EPYC).", "r²SCAN+SOC single point with band energies (12 atoms, 80 k-points, bands at 11 k-points): 19 s on 16 vCPUs (AMD EPYC).", "Together these used 45 vCPU-minutes."]}}